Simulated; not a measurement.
{"material": "amorphous SiO₂/largely crystalline HfO₂ with an oxide layer of 75% Pa and 25% V", "family": "dipole layers between amorphous silica and largely crystalline hafnia", "design": {"dopant": "V", "codopant": "Pa", "share": 75}, "added_cations_1e14_per_cm2": {"Pa": 5.44, "V": 1.81}, "method": "Learned potentials made this structure. NEP89 quenched the two films, and PET-MAD relaxed them, and then, with every mass set to 25 u, melted the middle of the stack at 5000 K, held it at 3200 K for 4.5 ps, cooled it to 1400 K in 9 ps and then to 100 K, and relaxed it. r²SCAN at 500 eV (PAW, Γ point, dipole correction) then relaxed it for up to 12 steps, towards 0.12 eV/Å. Atoms tagged 0 stayed where the potentials put them, and those tagged 2 moved as one body. The undoped stacks' and crystalline oxides' values were calculated beforehand in the DFT code, with the same PAW files. A threshold shift is the vacuum step of a blank, which is the same stack with a layer of HfO₂, less this stack's.", "check_against_measurements": "This method missed its check: for six elements, differences between mean shifts were 0.32 V off, where 0.25 was allowed and predicting no change gives 0.44. That supports a large change's direction, and not its size. The other quantities are unchecked. No measured shift was compared for Pa. No measured shift was compared for V.", "limits": "There is no silicon channel, gate metal or fixed charge, and the layer was put at the interface by hand. The potentials have no explicit long-range electrostatics. PET-MAD's energies favour large dipoles more than r²SCAN's do, so it probably exaggerates differences between layers. The slab's free faces can set its gap. The melt's height is fixed by an assumed volume for each oxide, which the added thickness mostly repeats.", "note": "This is one small glass. Its step scatters from glass to glass by 0.6 to 1.2 V, depending on the layer, so only the mean of many is a prediction. A state's shares are as the DFT code divides it among the atoms, and another division would give other shares.", "zero_of_the_shifts": "The blank only adds HfO₂ to HfO₂, which should shift nothing, yet its vacuum step lies 0.26 ± 0.05 V from that of the stack with no layer, for an unknown cause. So the zero of these shifts is unsure by about that much, and those from the blank were mostly more negative than the measured ones.", "threshold_shift_of_all_cells_V": {"mean": -0.267, "standard_error": 0.06, "cells": 127, "mean_from_the_stack_with_no_layer": -0.001}, "r2SCAN": {"vacuum_step_hafnia_less_silica_eV": -1.538, "slab_gap_eV": 2.614, "highest_filled_state_shares": {"Si": 0.0, "O": 0.94, "Hf": 0.06, "V": 0.0, "Pa": 0.0}, "lowest_empty_state_shares": {"Si": 0.01, "O": 0.25, "Hf": 0.03, "V": 0.67, "Pa": 0.04}, "threshold_shift_V": -0.088, "largest_force_left_eV_per_angstrom": 0.083, "dopants": {"Pa": {"effective_coordination_number": 5.56, "oxygen_bond_angstrom": 2.197, "share_of_its_oxygens_on_Si": 0.3, "share_of_its_oxygens_on_Hf": 0.64}, "V": {"effective_coordination_number": 3.97, "oxygen_bond_angstrom": 1.717, "share_of_its_oxygens_on_Si": 0.12, "share_of_its_oxygens_on_Hf": 0.62}}, "Si_O_Si_bridges": 41, "oxygens_on_one_Si": 14, "O_O_bonds": 0}, "structure_from_the_learned_potentials": {"cell_angstrom": [10.5, 10.5, 30.0], "elements": "Si Si O O Si O O Si O Si Si Si O O O O Si Si O O O O Si O O O O O Si O Si O O O O O Si O Si O Si O O O O O O O O O Si O Si Si Si Si O Si O O O O O Si Si O O O O O O Si O O O O O O Hf O O O O O Hf O O Hf O Hf O O Hf O O O Hf Hf O Hf Hf O O Hf O O O O Hf Hf O Hf Hf Hf O O O O Hf O O O O O O O Hf O Hf Hf O O Hf O O O O Hf Hf Hf O Hf O O V O Pa O O O O O O O O O O V O Pa O O Pa O O O O O Pa O Pa Pa", "tags": "1001111011100101110100101010010110101001110001111110100011100001001110101122122121122222211111211212222112122221212111122211111121222121212111221111111111111111111111111111", "positions_angstrom": [[7.447, 6.449, 13.718], [10.06, 7.42, 6.365], [2.42, 7.739, 7.504], [3.807, 8.202, 9.856], [8.892, 0.374, 15.392], [0.729, 3.317, 9.679], [6.489, 4.706, 10.506], [6.4, 3.985, 6.912], [4.899, 9.71, 14.756], [0.175, 9.279, 13.771], [9.176, 2.775, 13.442], [7.18, 6.887, 6.059], [9.618, 8.591, 7.417], [10.202, 4.001, 16.525], [2.889, 2.609, 8.428], [0.74, 9.28, 9.715], [0.728, 3.389, 11.334], [7.657, 3.889, 9.7], [6.654, 5.325, 5.969], [0.407, 4.973, 11.753], [2.307, 5.9, 5.708], [6.117, 7.909, 5.328], [5.037, 4.727, 11.171], [0.992, 3.598, 6.902], [4.128, 3.927, 10.068], [8.722, 7.001, 5.499], [10.054, 7.129, 10.536], [6.251, 1.048, 8.476], [8.091, 9.01, 7.782], [8.285, 6.282, 15.113], [3.432, 8.661, 8.354], [2.224, 0.815, 10.522], [9.771, 4.178, 13.998], [0.709, 1.144, 8.349], [7.816, 2.27, 9.972], [4.889, 4.062, 7.481], [9.563, 5.778, 11.27], [2.571, 5.163, 8.182], [4.986, 8.916, 5.953], [1.965, 7.625, 11.515], [1.553, 0.101, 9.269], [10.405, 9.156, 12.183], [0.806, 8.001, 5.461], [0.138, 6.085, 7.126], [6.625, 2.439, 6.331], [3.362, 2.355, 19.354], [5.911, 0.711, 10.973], [8.597, 6.263, 12.522], [10.026, 2.508, 12.059], [8.916, 4.752, 10.212], [3.58, 7.581, 11.338], [2.778, 10.134, 8.347], [0.569, 8.305, 10.991], [1.266, 2.675, 8.237], [3.678, 4.028, 8.548], [6.469, 0.862, 6.851], [4.273, 6.109, 11.36], [5.126, 8.304, 13.972], [9.502, 1.735, 14.686], [7.447, 4.266, 8.111], [7.717, 10.283, 6.795], [4.834, 8.659, 7.56], [3.55, 8.438, 5.267], [7.05, 0.756, 9.815], [1.484, 5.181, 6.956], [7.299, 7.582, 7.545], [7.57, 2.755, 13.267], [7.868, 9.821, 9.301], [4.964, 3.626, 12.335], [5.354, 0.035, 5.926], [4.328, 8.312, 12.558], [2.321, 7.546, 5.889], [5.646, 8.674, 20.185], [7.848, 0.887, 21.041], [3.726, 4.246, 24.682], [6.172, 7.74, 24.73], [5.204, 0.787, 20.59], [6.491, 5.988, 22.918], [7.608, 0.74, 23.198], [6.702, 0.641, 18.012], [3.77, 5.985, 22.722], [1.079, 5.955, 19.66], [8.54, 9.273, 19.444], [9.025, 9.488, 22.721], [7.609, 4.239, 23.204], [8.979, 7.74, 24.678], [3.725, 0.741, 24.673], [2.36, 7.737, 23.199], [6.167, 0.735, 24.723], [1.603, 2.506, 20.445], [1.894, 5.447, 15.856], [4.326, 6.931, 18.906], [6.855, 10.218, 19.742], [2.629, 4.165, 21.11], [8.973, 0.742, 24.674], [6.31, 6.035, 17.651], [3.079, 6.051, 20.268], [10.273, 5.988, 24.307], [10.22, 4.081, 20.896], [2.36, 4.239, 23.204], [5.025, 9.486, 24.301], [6.49, 2.49, 22.915], [1.245, 9.488, 22.92], [9.645, 6.134, 20.726], [2.082, 2.142, 16.429], [6.17, 4.235, 24.733], [4.608, 4.193, 16.021], [9.019, 2.493, 22.721], [5.022, 5.986, 24.309], [2.357, 0.74, 23.202], [3.77, 2.496, 22.723], [1.082, 5.223, 17.787], [7.611, 7.738, 23.203], [0.108, 2.186, 17.113], [1.241, 5.987, 22.912], [3.131, 4.78, 18.19], [5.115, 5.242, 20.49], [8.377, 5.722, 19.132], [8.898, 2.678, 20.448], [8.977, 4.246, 24.679], [3.773, 9.486, 22.717], [1.24, 2.488, 22.912], [2.43, 0.672, 21.113], [7.712, 7.216, 21.058], [7.287, 3.801, 21.013], [10.438, 1.271, 20.468], [5.958, 3.464, 14.218], [4.377, 2.091, 14.139], [10.272, 9.487, 24.308], [3.865, 2.862, 17.418], [0.922, 7.736, 24.729], [0.916, 0.74, 24.731], [5.022, 2.488, 24.308], [5.625, 3.201, 18.549], [0.92, 4.236, 24.73], [10.474, 7.851, 21.114], [3.729, 7.739, 24.672], [10.03, 9.664, 20.574], [10.271, 2.489, 24.306], [6.313, 6.687, 19.676], [6.3, 5.335, 13.668], [3.815, 9.673, 20.615], [6.496, 9.487, 22.91], [9.019, 5.99, 22.721], [2.0, 9.011, 17.894], [6.683, 7.891, 13.674], [5.163, 3.024, 20.527], [1.159, 0.012, 14.077], [2.146, 7.308, 17.604], [0.68, 7.825, 14.288], [0.988, 3.182, 18.642], [10.07, 6.349, 17.023], [7.271, 0.375, 15.463], [2.041, 9.74, 16.389], [0.748, 9.518, 18.93], [9.274, 9.568, 14.532], [9.617, 0.488, 16.83], [5.988, 10.432, 16.612], [4.472, 7.183, 14.99], [0.001, 5.921, 14.914], [2.809, 7.876, 21.052], [7.241, 3.578, 15.878], [8.05, 4.704, 17.276], [5.85, 8.892, 17.092], [4.529, 1.042, 16.672], [2.162, 2.975, 11.977], [3.36, 0.185, 12.75], [8.804, 2.861, 18.428], [3.046, 0.599, 14.864], [3.404, 9.603, 18.672], [4.17, 6.223, 16.794], [3.878, 1.68, 11.556]]}, "structure_after_r2SCAN": {"cell_angstrom": [10.5, 10.5, 30.0], "elements": "Si Si O O Si O O Si O Si Si Si O O O O Si Si O O O O Si O O O O O Si O Si O O O O O Si O Si O Si O O O O O O O O O Si O Si Si Si Si O Si O O O O O Si Si O O O O O O Si O O O O O O Hf O O O O O Hf O O Hf O Hf O O Hf O O O Hf Hf O Hf Hf O O Hf O O O O Hf Hf O Hf Hf Hf O O O O Hf O O O O O O O Hf O Hf Hf O O Hf O O O O Hf Hf Hf O Hf O O V O Pa O O O O O O O O O O V O Pa O O Pa O O O O O Pa O Pa Pa", "tags": "1001111011100101110100101010010110101001110001111110100011100001001110101122122121122222211111211212222112122221212111122211111121222121212111221111111111111111111111111111", "positions_angstrom": [[7.752, 6.204, 13.751], [10.06, 7.42, 6.365], [2.42, 7.739, 7.504], [3.896, 8.203, 9.834], [9.111, -0.096, 15.196], [0.806, 3.347, 9.675], [6.606, 4.598, 10.549], [6.4, 3.985, 6.912], [5.104, 9.379, 14.695], [0.434, 8.775, 13.848], [9.258, 2.348, 13.239], [7.18, 6.887, 6.059], [9.618, 8.591, 7.417], [10.69, 3.335, 16.456], [2.889, 2.609, 8.428], [0.815, 9.298, 9.813], [0.822, 3.281, 11.312], [7.742, 3.831, 9.664], [6.654, 5.325, 5.969], [0.458, 4.834, 11.833], [2.307, 5.9, 5.708], [6.117, 7.909, 5.328], [5.129, 4.622, 11.142], [0.992, 3.598, 6.902], [4.219, 3.818, 10.047], [8.722, 7.001, 5.499], [10.252, 6.998, 10.477], [6.251, 1.048, 8.476], [8.091, 9.01, 7.782], [8.772, 5.948, 15.003], [3.432, 8.661, 8.354], [2.319, 0.884, 10.496], [9.932, 3.619, 14.012], [0.709, 1.144, 8.349], [7.908, 2.216, 9.91], [4.889, 4.062, 7.481], [9.689, 5.671, 11.2], [2.571, 5.163, 8.182], [4.986, 8.916, 5.953], [2.127, 7.529, 11.475], [1.584, 0.128, 9.294], [10.567, 8.901, 12.278], [0.806, 8.001, 5.461], [0.138, 6.085, 7.126], [6.625, 2.439, 6.331], [3.88, 1.821, 19.336], [5.955, 0.732, 10.966], [8.713, 6.096, 12.426], [10.12, 2.306, 11.845], [9.034, 4.681, 10.121], [3.73, 7.497, 11.277], [2.778, 10.134, 8.347], [0.714, 8.198, 10.99], [1.266, 2.675, 8.237], [3.678, 4.028, 8.548], [6.469, 0.862, 6.851], [4.385, 6.021, 11.229], [5.33, 7.958, 13.926], [9.506, 0.997, 14.08], [7.447, 4.266, 8.111], [7.717, 10.283, 6.795], [4.834, 8.659, 7.56], [3.55, 8.438, 5.267], [7.084, 0.738, 9.791], [1.484, 5.181, 6.956], [7.299, 7.582, 7.545], [7.663, 2.526, 13.102], [7.881, 9.805, 9.295], [5.03, 3.615, 12.386], [5.354, 0.035, 5.926], [4.553, 8.127, 12.512], [2.321, 7.546, 5.889], [6.192, 8.121, 20.134], [8.521, 0.225, 20.986], [4.311, 3.658, 24.658], [6.756, 7.152, 24.705], [5.77, 0.244, 20.58], [7.076, 5.4, 22.893], [8.193, 0.152, 23.173], [7.033, -0.077, 17.919], [4.355, 5.397, 22.697], [1.578, 5.429, 19.585], [8.985, 8.65, 19.33], [9.61, 8.9, 22.696], [8.193, 3.651, 23.179], [9.564, 7.152, 24.654], [4.31, 0.153, 24.648], [2.944, 7.149, 23.175], [6.751, 0.147, 24.698], [2.142, 1.965, 20.428], [2.215, 4.94, 15.724], [4.874, 6.451, 18.842], [7.355, 9.672, 19.69], [3.218, 3.611, 21.08], [9.557, 0.154, 24.65], [6.835, 5.549, 17.57], [3.596, 5.478, 20.154], [10.858, 5.4, 24.282], [10.761, 3.518, 20.901], [2.944, 3.651, 23.179], [5.609, 8.898, 24.277], [7.075, 1.902, 22.891], [1.83, 8.9, 22.895], [10.18, 5.59, 20.677], [2.526, 1.658, 16.47], [6.755, 3.647, 24.709], [5.008, 3.807, 16.012], [9.603, 1.905, 22.697], [5.607, 5.398, 24.285], [2.941, 0.152, 23.178], [4.354, 1.908, 22.698], [1.58, 4.692, 17.688], [8.196, 7.15, 23.179], [0.535, 1.66, 17.306], [1.825, 5.399, 22.888], [3.639, 4.356, 18.138], [5.654, 4.702, 20.405], [8.838, 5.153, 19.134], [9.439, 2.132, 20.443], [9.562, 3.658, 24.655], [4.357, 8.898, 22.692], [1.824, 1.9, 22.888], [2.984, 0.104, 21.091], [8.256, 6.658, 21.053], [7.798, 3.201, 20.986], [10.994, 0.74, 20.221], [6.154, 3.218, 14.197], [4.569, 1.826, 13.998], [10.856, 8.899, 24.284], [4.327, 2.421, 17.415], [1.506, 7.148, 24.705], [1.5, 0.152, 24.706], [5.606, 1.9, 24.284], [6.101, 2.647, 18.559], [1.504, 3.648, 24.705], [10.967, 7.342, 20.999], [4.313, 7.151, 24.647], [10.429, 9.133, 20.486], [10.855, 1.901, 24.282], [6.888, 6.132, 19.647], [6.597, 5.096, 13.826], [4.356, 9.095, 20.61], [7.08, 8.899, 22.885], [9.603, 5.402, 22.696], [2.456, 8.483, 17.864], [6.913, 7.612, 13.732], [5.666, 2.478, 20.533], [1.432, -0.532, 14.273], [2.656, 6.777, 17.521], [0.972, 7.273, 14.161], [1.561, 2.782, 18.673], [10.436, 5.656, 16.938], [7.493, -0.18, 15.37], [2.577, 9.263, 16.406], [1.129, 8.994, 18.787], [9.559, 8.948, 14.677], [9.88, 0.257, 16.561], [6.235, 9.854, 16.494], [4.634, 6.822, 14.889], [0.417, 5.323, 14.736], [3.378, 7.279, 21.013], [7.594, 3.198, 15.815], [8.575, 4.231, 17.177], [5.985, 8.254, 16.837], [4.942, 0.638, 16.568], [2.245, 2.949, 12.021], [3.419, 0.015, 12.716], [9.319, 2.365, 18.44], [3.328, 0.226, 14.834], [3.824, 9.077, 18.702], [4.745, 5.897, 16.77], [3.96, 1.623, 11.646]]}, "run_times": ["melt and quench of 2 cells with the learned potential PET-MAD, 64 runs (172 atoms): 1,989 to 6,439 s each on 4 vCPUs (AMD EPYC, Intel Xeon).", "r²SCAN relaxation, 128 runs (172 atoms): 423 to 2,079 s each on 16 vCPUs (AMD EPYC, Intel Xeon).", "HSE06 single point, 4 runs (172 atoms): 623 to 1,666 s each on 16 vCPUs (AMD EPYC, Intel Xeon)."]}